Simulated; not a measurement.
{"formula": "Li2MgSnBr6", "space_group": "R3", "property": "orbital make-up of the electronic states", "method": {"name": "r²SCAN+rVV10, with Löwdin's projections of the states", "program": "our DFT code", "known_error": "In our tests on 61 crystals, our DFT code and VASP agreed within 0.05 eV on a centre and 1 point on a share nine times in ten, but another choice of orbitals often changes a share by 10 to 60% of itself, and typically moves a centre by 0.1 eV, or by 0.3 for an early metal's d and 0.7 for a metal's p."}, "notes": ["Our DFT code projects the states on free atoms' orbitals, made orthogonal by Löwdin's method, and our own script averages over energy, so counts and shares are approximate.", "A shell's centre is the mean energy of the middle 80% of its filled states, over all its element's atoms, and its marks are the means around their 10% and 90% points. Its count includes its share of the bonds, so a formally empty shell has one too.", "Energies are from the valence-band top, and states are counted down to −17 eV. A shell may have gaps between its marks, so its centre is a mean and needn't be a level. Weight in a distant band can pull a mark far out, and the centre too.", "The shares of the highest filled and the lowest empty state are means over any states that are degenerate with them. Those within 0.3 eV can differ, since a flatter band nearby can outweigh that state.", "The rest of the states lies in shells that aren't named, such as most elements' outer s, or in no orbital, as between the atoms. Most metals' empty p shells aren't projected on, so their neighbours' counts and shares take in part of that weight.", "These states are calculated without spin–orbit coupling, which would split Br 4p and Sn 5p.", "The remaining notes are on the crystal's structure and ground state.", "The gap of a halide in r²SCAN+rVV10 is typically 25 to 35% too narrow, by our tests."], "values": {"filled_shells": {"Sn 5s": {"electrons_per_atom": 2.0, "centre_eV": -4.76, "lower_mark_eV": -6.9, "upper_mark_eV": -0.1}, "Sn 5p": {"electrons_per_atom": 1.4, "centre_eV": null, "lower_mark_eV": null, "upper_mark_eV": -2.0}, "Br 4p": {"electrons_per_atom": 5.6, "centre_eV": -2.23, "lower_mark_eV": -3.8, "upper_mark_eV": -1.1}}, "shares_within_0.3_eV_of_the_valence_band_top_percent": {"Br 4p": 72, "Sn 5s": 26, "the rest": 2}, "shares_within_0.3_eV_of_the_conduction_band_bottom_percent": {"Sn 5p": 63, "Br 4p": 15, "the rest": 22}, "shares_of_the_highest_filled_state_percent": {"Br 4p": 74, "Sn 5s": 24, "the rest": 2}, "shares_of_the_lowest_empty_state_percent": {"Sn 5p": 63, "Br 4p": 14, "the rest": 23}}, "structure": {"cell": {"a": 6.903, "c": 19.032}, "sites": [["Li", "3a", 0, 0, 0], ["Li", "3a", 0, 0, 0.493], ["Mg", "3a", 0, 0, 0.6842], ["Sn", "3a", 0, 0, 0.1904], ["Br", "9b", 0.0014, 0.3353, 0.7541], ["Br", "9b", 0.0145, 0.6313, 0.2608]], "relaxed_in": "r²SCAN+rVV10", "starting_structure": "a calculated one from the Alexandria database"}, "ground_state": {"method": "r²SCAN+rVV10", "program": "our DFT code", "energy_above_hull_meV_per_atom": 45, "magnetic_order": "none"}, "notes_on_the_results": {"notes": ["Part of Sn 5p lies far down, among the s bands, which pull its lower mark down to −14.3 eV, and can pull its centre too, which comes out at −4.30 eV, so neither is given as a value."]}, "run_times": {"this_property": ["Our DFT code, r²SCAN+rVV10 single point with density of states (10 atoms, 5×5×5 k-mesh, 10×10×10 k-mesh for the density of states): 33 s on 16 vCPUs (Intel Xeon)."]}}